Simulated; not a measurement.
{"material": "amorphous Ta₅₇Hf₃₆Si₇ oxide", "nominal_atomic_percent": {"Hf": 10.96, "O": 69.56, "Si": 2.13, "Ta": 17.35}, "how_its_cells_were_made": "The learned potential PET-MAD-S 1.6 cooled 6 melts of about 101 atoms (starting temperature 4400 to 4500 K) at 97 to 99 K/ps, with its pressure corrected to DFT's, to 45% of their starting temperature, and then to 300 K in a few ps. VASP, in r²SCAN+rVV10 without spin, then relaxed each glass's atoms and volume at 0 K. Springs kept the hot anions from pairing. So fast a quench leaves more disorder than a real glass has, and the composition may really crystallise or unmix.", "cell": "Number 4 of 6. One cell's values scatter about the glass's.", "atoms_in_the_cell": {"Hf": 11, "O": 71, "Si": 2, "Ta": 18}, "structure": {"method": "A learned potential's quench, last relaxed in r²SCAN+rVV10 by our DFT code.", "cubic_cell_side_angstrom": 11.065, "positions_angstrom": {"Hf": [[8.39, 5.2, 0.31], [9.68, 8.56, 5.75], [2.64, 8.62, 8.3], [10.53, 6.42, 8.63], [5.79, 10.7, 8.98], [1.97, 6.16, 10.64], [7.13, 1.08, 1.23], [6.8, 3.53, 3.62], [2.79, 2.63, 10.42], [3.14, 7.19, 4.92], [3.41, 5.28, 7.76]], "O": [[9.45, 3.59, 0.58], [4.39, 10.39, 2.9], [6.14, 2.69, 5.29], [3.45, 5.85, 3.45], [5.22, 8.23, 4.61], [8.79, 6.97, 10.05], [8.15, 3.02, 7.01], [1.54, 7.03, 1.38], [0.14, 7.66, 10.17], [0.1, 2.25, 7.76], [6.41, 9.22, 7.34], [9.51, 10.6, 3.06], [4.59, 6.27, 9.06], [6.96, 5.26, 4.76], [7.08, 3.1, 0.52], [2.13, 4.26, 0.86], [6.4, 5.47, 10.9], [5.62, 1.8, 2.54], [8.62, 10.41, 5.65], [9.38, 8.31, 7.84], [6.1, 0.47, 10.77], [0.1, 10.94, 10.82], [3.2, 1.17, 0.85], [10.7, 8.81, 1.41], [6.23, 3.5, 9.08], [1.42, 9.95, 8.72], [4.52, 3.46, 0.13], [5.73, 1.13, 7.67], [2.26, 5.68, 6.13], [9.02, 9.22, 10.56], [1.72, 6.66, 8.56], [9.54, 6.76, 1.2], [10.77, 1.39, 4.78], [9.76, 7.65, 3.84], [7.07, 6.85, 7.9], [8.06, 4.95, 2.43], [4.5, 3.81, 7.07], [9.06, 0.58, 0.78], [5.08, 8.19, 1.32], [7.87, 7.59, 5.45], [2.99, 2.95, 2.96], [1.07, 6.66, 4.26], [6.19, 8.56, 10.0], [3.18, 7.98, 10.31], [1.79, 0.3, 6.38], [6.93, 10.39, 2.34], [8.99, 1.92, 9.46], [10.82, 4.71, 7.39], [3.87, 5.96, 0.65], [2.72, 0.89, 4.23], [7.18, 7.6, 2.86], [0.14, 9.64, 5.06], [0.02, 5.04, 2.32], [2.65, 4.39, 9.38], [8.11, 1.93, 3.4], [0.19, 5.18, 10.46], [4.45, 6.84, 6.59], [2.75, 1.43, 8.87], [1.06, 3.69, 4.85], [9.1, 4.75, 9.22], [4.15, 9.78, 8.58], [10.88, 7.04, 6.57], [2.54, 8.81, 6.21], [2.54, 8.73, 3.72], [7.84, 10.39, 8.9], [1.09, 10.92, 2.81], [0.33, 2.32, 2.23], [5.44, 4.37, 2.5], [0.8, 2.43, 10.58], [10.38, 11.02, 8.29], [9.74, 5.26, 4.74]], "Si": [[9.92, 7.96, 0.08], [5.98, 3.84, 10.64]], "Ta": [[1.23, 2.18, 3.84], [0.17, 6.84, 2.57], [6.19, 7.67, 6.4], [5.8, 8.98, 2.81], [9.42, 0.09, 9.83], [7.83, 8.35, 8.94], [9.56, 3.22, 8.2], [6.11, 2.85, 7.19], [3.89, 1.08, 2.54], [0.31, 5.36, 5.63], [9.1, 0.64, 4.41], [1.21, 0.68, 8.05], [4.88, 7.24, 10.64], [8.2, 6.3, 3.79], [3.69, 4.66, 2.1], [10.78, 10.69, 1.57], [1.88, 10.1, 4.77], [0.19, 3.69, 0.76]]}}, "density": {"method": "The volume that VASP's r²SCAN+rVV10 gave after the learned potential's quench.", "known_error": "It was 4% from the measured density (root mean square) in 45 oxide glasses and dense films.", "g_per_cm3": 7.86}, "thermal_conductivity": {"method": "Calculated by the harmonic theory of Allen and Feldman, in r²SCAN+rVV10 without spin, by our plane-wave PAW DFT code. That relaxed the cell's atoms again at its volume, to 0.003 eV/Å, and found its force constants by perturbation theory, at 500 eV and Γ. They were interpolated to 4×4×4 wavevectors, with the long-ranged forces of the Born charges. A mode's diffusivity sums its couplings to the others by the heat flux, and we gave that sum's delta function a Gaussian's standard deviation of 1.1 meV, which is four spacings of the lower half of the modes. The modes have Bose–Einstein statistics, and the structure is frozen at every temperature. Anharmonicity, the long free paths of sound waves, any electrons' heat and a film's interfaces are left out.", "known_error": "It usually reads low, and it failed its check on films. For about 55 bulk oxide glasses at room temperature, it gave a median 0.8 of the measured value, and 0.65 to 1.1 for eight in ten. About a quarter of those were measured as diffusivities, which we multiplied by our own heat capacities. For 19 oxide and nitride films the median was 0.8 too, but that range was 0.5 to 1.6, and it predicted the changes between one laboratory's films no better than assuming none. In–Zn and In–Ga–Zn oxides read 0.45 to 0.75, and no oxide of Hf or Zr could be checked. Other temperatures are nearly unchecked, and the cold values can be much lower still, as Si₃N₄'s was at 100 K.", "at_300_k_w_per_m_k": 0.706, "along_x_y_and_z_at_300_k_w_per_m_k": [0.685, 0.716, 0.719], "by_temperature_w_per_m_k": {"100 K": 0.381, "150 K": 0.505, "200 K": 0.593, "250 K": 0.658, "300 K": 0.706, "400 K": 0.77, "500 K": 0.807, "600 K": 0.83}}, "dielectric_response": {"method": "Perturbation theory in r²SCAN+rVV10 by our DFT code, on a shifted 2×2×2 mesh, with the ions' part from the harmonic modes at Γ. One soft mode can dominate that part in a cell.", "known_error": "These weren't themselves checked against measurements. In 356 oxide cells both constants were a median 2% above those of a method in VASP, whose static constant erred by about 25% against measured oxides. That one was 1.6 to 1.8 times too high for five of nine films with much La or Zr, and only 0.4 to 0.6 of the four highest measured constants, those of Nb₂O₅, SrTa₂O₆, LaLuO₃ and a bismuth borate.", "electronic_dielectric_constant": 4.2, "static_dielectric_constant": 19.7, "mean_born_charges_e": {"Hf": 5.27, "O": -2.42, "Si": 3.59, "Ta": 5.95}}, "run_times": ["r²SCAN+rVV10 relaxation, perturbation theory with a field and Allen–Feldman sums in our DFT code (102 atoms): 1,252 s on 16 vCPUs (AMD EPYC)."]}